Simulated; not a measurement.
{"formula": "Sr3Ta2O8", "space_group": "R-3m", "property": "lattice thermal conductivity", "of": {"temperature_K": 300}, "method": {"name": "harmonic phonons by finite displacements in r²SCAN", "program": "Our DFT code for the forces and phonopy 4.13 for the interpolation, with our own scripts for the force constants and sums", "known_error": "In our tests of r²SCAN, 11 of 136 crystals with a measured structure had an imaginary mode, and in 7 crystals whose lowest mode was at 20i to 73i cm⁻¹, VASP's lay within 9 cm⁻¹ of it."}, "notes": ["Wavevectors q are in the reciprocal axes of the conventional cell.", "The values leave out spin–orbit coupling.", "The remaining notes are on the crystal's structure and ground state.", "In a wide-gap oxide of Ti, V, Nb, Ta, Mo or W, the gap in r²SCAN is typically 0 to 15% below the measured edge of absorption, by our tests."], "caution": "Some of these results are doubtful; see the notes after them.", "values": {"conductivity_W_per_m_K": null}, "structure": {"cell": {"a": 5.939, "c": 20.08}, "sites": [["Sr", "3a", 0, 0, 0], ["Sr", "6c", 0, 0, 0.1941], ["Ta", "6c", 0, 0, 0.4039], ["O", "6c", 0, 0, 0.3127], ["O", "18h", 0.1631, 0.8369, 0.1007]], "relaxed_in": "r²SCAN", "starting_structure": "a calculated one from the Alexandria database"}, "ground_state": {"method": "r²SCAN", "program": "our DFT code", "energy_above_hull_meV_per_atom": 95, "magnetic_order": "none"}, "notes_on_the_results": {"notes": ["No conductivity was calculated, since the Boltzmann equation needs every phonon to be real.", "There are imaginary modes at 4 of the 4 wavevectors that were calculated. The lowest calculated mode is 101i cm⁻¹ at q = (0, 0, 3/2). It has 100% of its kinetic energy on O, and moves the atoms mostly perpendicular to c. O moves furthest. So the crystal would distort at 0 K, unless zero-point motion prevents it. Heat can make such a structure stable, which harmonic phonons can't show.", "The remaining notes are on the crystal's structure and ground state.", "Another structure of this formula, one from the Materials Project in space group C2/c, lies 27 meV per atom below the crystal."]}, "run_times": {"this_property": ["Our DFT code, r²SCAN single point, 13 runs (13 atoms, 4×4×4 k-mesh): 6 to 21 s each on 4 vCPUs (AMD EPYC), summing to 3.6 min.", "Our DFT code, r²SCAN single point, 32 runs (26 atoms, 32 k-points): 10 to 17 s each on 16 vCPUs (AMD EPYC), summing to 6.5 min.", "Our DFT code, r²SCAN DFPT permittivity and Born charges with their ground state (13 atoms, 4×4×4 k-mesh, further k-points of its own for the field's response): 11 s on 16 vCPUs (AMD EPYC).", "phonopy, phonon spectrum and thermal properties from given force constants (13 atoms): 3 s on 4 vCPUs (AMD EPYC).", "phonopy, phonon density of states from given force constants (13 atoms): 2 s on 4 vCPUs (AMD EPYC).", "Together these used 2.0 vCPU-hours."]}}